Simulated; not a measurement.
{"formula": "Y2MgPd3Ge4", "space_group": "P-4m2", "property": "plasma frequency and Fermi velocity", "method": {"name": "r²SCAN", "program": "The DFT code and BoltzTraP2 26.3.1", "known_error": "In our tests on 28 metals, its plasma frequencies missed the measured ones by 13% in the median and were mostly too high, most of all in the magnets Fe and FeSn, at 1.7 and 2.6 times the measured."}, "notes": ["BoltzTraP2 interpolated the bands from 288 irreducible k-points. The sums over the Fermi surface are at 300 K, without spin–orbit coupling. The plasma frequency is Drude's, unscreened. All electrons are taken to have one mean free path λ, which isn't calculated. Correlations that make electrons heavier are left out."], "structure": {"cell": {"a": 4.073, "c": 11.27}, "sites": [["Y", "2g", 0, 0.5, 0.2483], ["Mg", "1a", 0, 0, 0], ["Pd", "1b", 0.5, 0.5, 0], ["Pd", "2g", 0, 0.5, 0.6349], ["Ge", "1c", 0.5, 0.5, 0.5], ["Ge", "1d", 0, 0, 0.5], ["Ge", "2g", 0, 0.5, 0.8516]], "relaxed_in": "r²SCAN", "starting_structure": "a calculated one from the Alexandria database"}, "values": {"plasma_frequency_eV": 4.24, "rms_fermi_velocity_1e5_m_per_s": 6.37, "resistivity_times_mean_free_path_1e-16_ohm_m2": 18.1, "lowest_plasma_frequency_eV": 3.3, "highest_plasma_frequency_eV": 4.64, "resistivity_times_mean_free_path_along_best_axis_1e-16_ohm_m2": 15.7, "resistivity_times_mean_free_path_along_worst_axis_1e-16_ohm_m2": 26.1}, "ground_state": {"method": "r²SCAN", "program": "dft", "energy_above_hull_meV_per_atom": 40, "magnetic_order": "none"}, "notes_on_the_results": {"notes": ["The plasma frequency is 4.64 eV in the ab plane and 3.30 along c, with a root mean square of 4.24. On their own k-mesh, these sums have 0.32 states per eV and atom at the Fermi level.", "The resistivity times λ is 15.7 × 10⁻¹⁶ Ω m² in the ab plane and 26.1 along c, with a harmonic mean of 18.1."]}, "run_times": {"this_property": ["r²SCAN single point with band energies (10 atoms, 256 k-points, bands at 50 k-points): 26 s on 4 vCPUs (AMD EPYC).", "r²SCAN single point with band energies, 4 runs (10 atoms, 256 k-points): from 11 s (bands at 115 k-points) to 34 s (bands at 320 k-points) on 16 vCPUs (AMD EPYC), summing to 99 s.", "BoltzTraP2, band interpolation and Boltzmann transport, 3 runs (10 atoms, 6 bands): from 6 s (50 irreducible k-points) to 7 s (288 irreducible k-points) on 4 vCPUs (AMD EPYC), summing to 20 s.", "Together these used 29 vCPU-minutes."]}}